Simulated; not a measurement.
{"formula": "Rb2CoPu3O12", "space_group": "R-3m", "property": "relaxed structure and formation energy", "method": {"name": "r²SCAN", "program": "dft", "known_error": "On compounds of Pa to Cm in our tests, with or without rVV10, it missed over 50 measured formation enthalpies by 0.07 to 0.08 eV per atom and 147 volumes by 2.2% on average."}, "notes": ["A learned potential took the relaxation's first steps, and DFT finished it. No distortion of lower symmetry was looked for, except any that an order of spins or orbitals brings, so the crystal may be unstable against one.", "The values with spin–orbit coupling rest on a further run, with no atom moved and the spins started along c. All the others leave it out. With Pa to Cm we haven't tested the coupling's effect on the formation energy against measurement, and it can differ much between functionals and between programs.", "The hull is built from a list of measured and predicted phases of these elements, in the same method. Most of those were relaxed by a learned potential and then loosely by DFT, which in a few left the potential's cell as it was.", "In our tests the cohesive energies of 22 transition metals missed by 0.4 eV per atom on average, and a compound carries its elements' errors in proportion.", "In our tests the cohesive energies of Th to Cm missed by up to 1 eV per atom.", "The density takes Pu's mass number as 244.", "A label such as O1 counts that element's sites, in the structure's order.", "Our list of phases has no other structure of this formula, so none was compared.", "A partly filled 5f shell has several states in r²SCAN, and a calculation can end in one that is up to 0.1 eV per atom above the lowest, with another gap and another ranking of the magnetic orders.", "The moments on plutonium are the spins alone, without the orbital moment, which opposes the spin and is usually as large or larger. The real moments on plutonium, and their order, may be quite different, or they may vanish.", "Plutonium has no stable isotope, so this crystal is radioactive.", "With spin–orbit coupling a gap in r²SCAN is usually too narrow, so it needn't be nearer the real one than the gap without.", "r²SCAN can choose the wrong magnetic order, or give one to a crystal that really has none."], "structure": {"cell": {"a": 7.748, "c": 16.879}, "sites": [["Rb", "6c", 0, 0, 0.3692], ["Co", "3a", 0, 0, 0], ["Pu", "9d", 0.5, 0, 0.5], ["O", "18h", 0.1169, 0.8831, 0.9392], ["O", "18h", 0.1283, 0.8717, 0.2001]], "relaxed_in": "r²SCAN", "before_relaxation": {"source": "a calculated one from the Alexandria database", "space_group": "R-3m", "cell": {"a": 7.787, "c": 17.182}, "sites": [["Rb", "6c", 0, 0, 0.3704], ["Co", "3a", 0, 0, 0], ["Pu", "9d", 0.5, 0, 0.5], ["O", "18h", 0.1185, 0.8815, 0.9389], ["O", "18h", 0.1285, 0.8715, 0.1981]]}}, "values": {"formation_energy_eV_per_atom": -2.293, "energy_above_hull_meV_per_atom": 101, "cohesive_energy_eV_per_atom": 5.07, "band_gap_eV": 0.5, "gap_is_direct": false, "least_direct_gap_eV": 0.51, "density_g_per_cm3": 6.55, "volume_Å3_per_atom": 16.25, "magnetic_order": "ferrimagnetic", "kind_of_order_is_decided_in_this_method": true, "net_moment_μB_per_formula_unit": 3.0, "formation_energy_with_spin_orbit_eV_per_atom": -2.381, "band_gap_with_spin_orbit_eV": 0.39, "dimensions_of_bonding": 3, "is_polar": false, "nearest_neighbours_Å": {"Co–O": 1.87, "Pu–O": 1.91, "Rb–O": 3.21}, "neighbours": {"Rb": "9 O (3 at 3.21 and 6 at 3.33 Å) [9 more O at 3.91 to 3.95 Å]", "Co": "6 O at 1.87 Å [CoO₆ octahedron]", "Pu": "6 O (2 at 1.91 and 4 at 2.11 Å) [PuO₆ octahedron, uneven bonds]", "O1": "1 Co at 1.87 Å, 1 Pu at 1.91 Å and 1 Rb at 3.33 Å", "O2": "2 Pu at 2.11 Å (134° apart) and 2 Rb at 3.21 and 3.33 Å"}, "shortest_distances_of_other_pairs_Å": {"Co–Pu": 3.59, "Pu–Pu": 3.87}, "lowest_mixture_of_other_formulas": [{"formula": "RbPuO4", "space_group": "P2_1/c", "share_of_atoms": 0.583, "formation_energy_eV_per_atom": -2.411, "structure_is_by_analogy": true}, {"formula": "PuO2", "space_group": "Fm-3m", "share_of_atoms": 0.208, "formation_energy_eV_per_atom": -3.581, "structure_is_from": "the Materials Project"}, {"formula": "RbCo4O8", "space_group": "I4/m", "share_of_atoms": 0.181, "formation_energy_eV_per_atom": -1.333, "structure_is_by_analogy": true}, {"formula": "O2", "space_group": "C2/m", "share_of_atoms": 0.028, "formation_energy_eV_per_atom": -0.028, "structure_is_from": "the Materials Project"}], "energy_above_that_mixture_meV_per_atom": 101}, "notes_on_the_results": {"notes": ["Through its 6 O, Co shares corners with 6 Pu. Through its 6 O, Pu shares corners with 2 Co and 4 Pu (Pu–O–Pu 134°). That count leaves out Rb.", "The formation energy is relative to bcc Rb, ferromagnetic fcc Co (lower in r²SCAN than its usual form), distorted δ-Pu (not its usual form, antiferromagnetic in r²SCAN, unlike the real metal) and O₂ molecules.", "In its magnetic order, a distortion strains the crystal by up to 1.2% and shifts atoms by up to 0.08 Å, which is averaged out in the structure that is given. Before that averaging, 2/3 of Pu has 6 O (2 at 1.90, 2 at 2.10 and 2 at 2.19 Å) and 1/3 has 6 O (2 at 1.93 and 4 at 2.03 Å).", "The band gap is indirect, from a point near k = (0.09, 0.32, 0.37) to the zone-boundary point k = (0, 0, 1.5). Both edges of the gap belong to the majority spin. The least direct gap within one spin lies at the zone-boundary point k = (0, 0, 1.5). r²SCAN puts the filled 5f levels of plutonium too high and the empty ones too low, so the real gap may be much wider than r²SCAN's, as it was by 1.5 to 2 eV in our tests of three dioxides. Here k is in the reciprocal axes of the conventional cell.", "Spin–orbit coupling changes the gap by at most a third, and on average narrows the direct gaps by under a third of the least one, so the bands are taken not to be inverted by it."]}, "run_times": {"relaxation_and_ground_state": ["The learned potential PET-OMat, first guess at the structure, which DFT may not use (18 atoms): 8 s on 4 vCPUs (Intel Xeon).", "r²SCAN single point, 5 runs (18 atoms): from 22 s (4×4×4 k-mesh, light settings) to 72 s (4×4×4 k-mesh, spin-polarised, light settings) on 4 vCPUs (Intel Xeon), summing to 4.3 min.", "r²SCAN single point, 24 runs (spin-polarised): from 26 s (18 atoms, 4×4×4 k-mesh, light settings) to 7.7 min (36 atoms, 32 k-points, light settings) on 16 vCPUs (Intel Xeon), summing to 48 min.", "r²SCAN relaxation, 5 runs (spin-polarised): from 2.5 min (18 atoms, 5×5×5 k-mesh, 7 steps) to 8.9 min (36 atoms, 36 k-points, 8 steps) on 16 vCPUs (Intel Xeon), summing to 24 min.", "r²SCAN single point with band energies, 3 runs (18 atoms, spin-polarised): from 31 s (48 k-points, bands at 16 k-points) to 1.9 min (135 k-points, bands at 147 k-points) on 16 vCPUs, summing to 3.0 min.", "r²SCAN+SOC single point with band energies, 2 runs (18 atoms, 48 k-points): 4.0 min (bands at 16 k-points) and 20 min (with a search for the band edges over many further k-points) on 16 vCPUs (Intel Xeon).", "Together these used 27 vCPU-hours."]}}